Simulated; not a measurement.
{"material": "Aea2 Si₂CN₄(100) on Pm-3m NiAl(110)", "what": "A dielectric film's permittivity, and the inverse capacitance of its ideal interface, calculated in r²SCAN+rVV10", "check_against_measurements": "The interface capacitance from this method failed its check against measurements, so it is only an ideal, abrupt interface's and shouldn't be taken for a real device's. On six measured capacitors it did worse than guessing, being about 60 m²/F too low for two of amorphous Al₂O₃, for which sapphire stood in, and from 7 too low to 9 too high for the others. The permittivities were far better than guessing, but also missed the bars that were set beforehand: the static one through a few crystals with soft modes, and the electronic one narrowly.", "cell": {"method": "Both lattices are from r²SCAN+rVV10 in VASP, and the electrode is strained to fit the film. This is the pair's smallest fit, whose faces needn't be those that would grow. The learned potential PET-MAD, with D3's dispersion, relaxed 32 placings and chose the endings and how the two lie. r²SCAN+rVV10 in our DFT code then relaxed the stack to 0.01 eV/Å, within any symmetry that it nearly had, and with the electrode's last 3 Å held where that potential left it. The DFT runs have no spin. It wasn't searched for unstable modes, and nothing tests whether the two would react.", "film": {"bulk_lattice_lengths_A": [5.447, 13.937, 4.835], "atoms": 126, "thickness_between_outer_atoms_A": 23.0, "plane_at_the_interface_before_relaxing": "2 Si and 2 N"}, "electrode": {"bulk_lattice_lengths_A": [2.857, 2.857, 2.857], "atoms": 60, "thickness_between_outer_atoms_A": 8.5, "plane_at_the_interface_before_relaxing": "6 Ni and 6 Al", "strain_in_the_plane": "−0.4% and −2.3%"}, "shortest_distance_across": "1.93 Å, from the electrode's Al to the film's N"}, "definitions": "The permittivity is along the film's normal. For a film of thickness t, 1/C per area is t/(ε ε₀) plus this one interface's inverse capacitance, and a capacitor's other interface adds its own. t counts from where the film would begin if all its atoms had the density of its middle, and each Å by which that plane is moved into the film adds 11.29/ε m²/F. A negative value only means that the film acts thinner than t. The added oxide thickness is the same quantity in Å of SiO₂. The electrode's imperfect screening is included. A small part of that, the Fermi level's rise within its bands, was worked out from its levels outside the program. Here t counts from 0.93 Å above the electrode's highest atom. Our DFT code's own output counts t from the input's dielectric_boundary, midway between the two sides, and lacks that small part, so it prints another value.", "with_relaxed_ions": {"method": "r²SCAN+rVV10, on 6×2 k-points with 0.15 eV of Gaussian smearing. A charged sheet over the film draws in 3×10¹² electrons per cm², and the values come from a straight line through the potential's change in the film. The ions relax in its field, at 0 K, with the film free along its normal and in shear but clamped in its plane. Constant forces cancel those that the first relaxation left.", "program": "Our DFT code (PAW, 500 eV)", "known_error": "The permittivity was a median of 4% from measurements at room temperature, on 39 crystals, but four of the five measured above 30 came out 18 to 110% too high. The inverse capacitance failed its check, and in trials on about 40 stacks a thicker film, a tighter relaxation or an electrode's finer k-mesh moved it by up to 0.8 m²/F, but for one that then fell into another structure.", "errors_from_the_lines_bend_and_any_leak_alone": {"permittivity": 0.01, "inverse_capacitance_m2_per_F": 0.06}, "static_permittivity": 5.12, "inverse_interface_capacitance_m2_per_F": -2.1, "added_oxide_thickness_A": -0.7}, "with_frozen_ions": {"method": "r²SCAN+rVV10, on 6×2 k-points with 0.15 eV of Gaussian smearing. A charged sheet over the film draws in 3×10¹² electrons per cm², and the values come from a straight line through the potential's change in the film. The ions are frozen.", "program": "Our DFT code (PAW, 500 eV)", "known_error": "The permittivity was 5% too high on average, against 36 measured crystals. This inverse capacitance wasn't compared with measurements. A k-mesh twice as fine moved it by up to 0.3 m²/F on ten electrodes. VASP repeated it within 0.5 on five of the six stacks that had a value in both codes.", "errors_from_the_lines_bend_and_any_leak_alone": {"permittivity": 0.008, "inverse_capacitance_m2_per_F": 0.1}, "electronic_permittivity": 2.89, "inverse_interface_capacitance_m2_per_F": -1.9, "added_oxide_thickness_A": -0.7}, "bulk_crystal": {"method": "The dielectric response of the film's bulk crystal in r²SCAN+rVV10, along the film's normal, at 0 K and in a fixed cell", "program": "our DFT code", "known_error": "Against measurements, the electronic value was 5% too high on average (41 crystals). The static one was a median of 5% off (43), but up to 60% too high where a mode is soft, and over three times too high in rutile.", "pressure_at_this_lattice_GPa": -0.2, "static_permittivity": 5.17, "electronic_permittivity": 2.85}, "structure": {"about": "As relaxed above. The first 126 atoms are the film's.", "cell_in_the_plane_A": [[4.835, 0.0], [0.0, 13.937]], "symbols": "N Si N C N Si N N Si N C N Si N N Si N C N Si N N Si N C N Si N N Si N C N Si N N Si N C N Si N N Si N C N Si N N Si N C N Si N N Si N C N Si N N Si N C N Si N N Si N C N Si N N Si N C N Si N N Si N C N Si N N Si N C N Si N N Si N C N Si N N Si N C N Si N N Si N C N Si N N Si N C N Si N Ni Al Ni Al Ni Al Ni Al Ni Al Ni Al Ni Al Ni Al Ni Al Ni Al Ni Al Ni Al Ni Al Ni Al Ni Al Ni Al Ni Al Ni Al Ni Al Ni Al Ni Al Ni Al Ni Al Ni Al Ni Al Ni Al Ni Al Ni Al Ni Al Ni Al", "positions_A": "4.03 2.06 38.96; 2.54 1.70 38.50; 1.84 0.20 38.61; 2.07 12.94 38.56; 4.60 4.78 38.49; 4.75 3.16 37.94; 1.60 2.85 37.67; 4.03 3.11 36.33; 2.35 3.49 36.22; 2.08 5.16 36.07; 4.56 13.29 35.72; 4.54 0.50 35.37; -0.06 2.18 35.09; 1.61 2.59 34.94; 4.03 2.62 33.58; 2.35 2.33 33.40; 2.03 0.74 32.88; 2.09 -0.46 32.97; 4.46 5.30 33.03; -0.07 3.72 32.48; 1.61 3.42 32.28; 4.02 3.49 30.94; 2.35 3.89 30.80; 2.11 5.56 30.57; 4.57 -0.24 30.24; 4.52 0.91 29.90; -0.07 2.58 29.67; 1.61 2.98 29.54; 4.03 3.06 28.19; 2.35 2.76 27.99; 2.04 1.18 27.43; 2.10 -0.02 27.56; 4.46 5.75 27.64; -0.07 4.17 27.08; 1.61 3.86 26.89; 4.02 3.94 25.54; 2.35 4.34 25.41; 2.10 6.01 25.18; 4.57 0.21 24.86; 4.52 1.36 24.49; -0.07 3.03 24.27; 1.60 3.43 24.14; 4.02 3.52 22.79; 2.34 3.21 22.60; 2.04 1.63 22.04; 2.11 0.44 22.21; 4.47 6.20 22.29; -0.08 4.64 21.70; 1.60 4.32 21.50; 4.01 4.45 20.14; 2.34 4.84 20.03; 2.11 6.51 19.89; 4.60 0.71 19.58; 4.55 1.86 19.23; 4.77 3.52 18.90; 1.59 3.96 18.75; 4.01 3.88 17.37; 2.35 3.52 17.26; 2.08 1.83 17.07; 2.42 0.68 17.21; 0.13 6.42 17.33; -0.03 5.02 16.29; 1.58 4.37 15.97; 1.65 9.03 38.98; 0.16 8.67 38.51; 4.29 7.17 38.62; 4.49 5.97 38.55; 2.21 11.76 38.52; 2.36 10.13 37.96; 4.05 9.83 37.69; 1.65 10.08 36.35; -0.03 10.46 36.24; 4.53 12.13 36.09; 2.15 6.32 35.72; 2.15 7.48 35.39; 2.39 9.15 35.11; 4.06 9.56 34.96; 1.65 9.59 33.61; -0.03 9.30 33.42; 4.49 7.71 32.90; 4.51 6.51 32.96; 2.09 12.27 33.07; 2.39 10.70 32.51; 4.07 10.39 32.31; 1.65 10.47 30.96; -0.02 10.87 30.83; 4.57 12.54 30.59; 2.15 6.72 30.25; 2.15 7.89 29.93; 2.40 9.55 29.70; 4.07 9.95 29.57; 1.66 10.03 28.22; -0.02 9.73 28.02; 4.51 8.15 27.46; 4.52 6.95 27.55; 2.09 12.72 27.69; 2.39 11.15 27.13; 4.08 10.84 26.93; 1.65 10.92 25.58; -0.02 11.33 25.45; 4.57 12.99 25.22; 2.15 7.17 24.87; 2.16 8.34 24.55; 2.40 10.00 24.32; 4.07 10.41 24.19; 1.66 10.49 22.84; -0.02 10.18 22.65; 4.52 8.61 22.09; 4.53 7.40 22.18; 2.12 13.18 22.38; 2.41 11.62 21.77; 4.08 11.30 21.56; 1.67 11.44 20.22; 0.00 11.83 20.09; 4.61 13.50 19.95; 2.19 7.68 19.60; 2.22 8.85 19.32; 2.42 10.50 18.99; 4.08 10.94 18.80; 1.66 10.89 17.48; 0.02 10.49 17.32; 4.61 8.80 17.14; 4.80 7.62 17.26; 2.71 13.45 17.33; 2.52 11.98 16.42; 4.03 11.22 15.99; 2.80 0.92 6.16; 0.39 0.92 6.00; 4.41 2.08 8.14; 3.61 13.69 8.09; 2.80 0.92 10.13; 0.38 0.92 10.14; 4.44 2.09 12.14; 3.60 13.69 12.19; 2.78 0.95 14.07; 0.36 0.95 14.25; 4.42 12.53 6.16; 2.00 12.53 6.00; 1.19 13.70 8.14; 0.38 11.37 8.09; 4.42 12.53 10.15; 2.00 12.52 10.16; 1.18 13.72 12.15; 0.37 11.39 12.21; 4.34 12.57 14.22; 1.89 12.58 14.16; 2.80 7.89 6.16; 0.39 7.89 6.00; 4.41 9.05 8.14; 3.61 6.73 8.09; 2.82 7.88 10.12; 0.39 7.88 10.17; 4.41 9.06 12.21; 3.63 6.74 12.15; 2.82 7.89 14.07; 0.41 7.87 14.28; 1.19 10.21 6.16; 3.61 10.21 6.00; 2.80 11.37 8.14; 2.00 9.05 8.09; 1.19 10.21 10.15; 3.61 10.21 10.16; 2.81 11.34 12.22; 2.00 9.01 12.13; 1.29 10.12 14.03; 3.66 10.16 14.43; 4.42 5.56 6.16; 2.00 5.56 6.00; 1.19 6.73 8.14; 0.38 4.40 8.09; 4.42 5.57 10.12; 2.00 5.57 10.16; 1.20 6.67 12.24; 0.39 4.40 12.17; 4.38 5.56 14.14; 2.07 5.58 14.52; 1.19 3.24 6.16; 3.61 3.24 6.00; 2.80 4.40 8.14; 2.00 2.08 8.09; 1.19 3.25 10.12; 3.60 3.26 10.16; 2.80 4.45 12.23; 2.00 2.12 12.17; 1.20 3.27 14.21; 3.63 3.22 14.15"}, "run_times": ["structure search with the learned potential PET-MAD and D3 (186 atoms): 517 s on 16 vCPUs (Intel Xeon).", "r²SCAN+rVV10 relaxation of the stack in our DFT code (186 atoms): 546 s on 32 vCPUs (AMD EPYC).", "r²SCAN+rVV10 gating of the stack with frozen ions in our DFT code (186 atoms): 448 s on 32 vCPUs (AMD EPYC).", "r²SCAN+rVV10 gating of the stack with relaxed ions in our DFT code (186 atoms): 2,920 s on 60 vCPUs (Intel Xeon).", "r²SCAN+rVV10 dielectric response of the bulk crystal in our DFT code (14 atoms): 118 s on 16 vCPUs (AMD EPYC)."]}